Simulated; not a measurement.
{"formula": "Tm3Rh4Ge13", "space_group": "Pm-3n", "property": "relaxed structure and formation energy", "method": {"name": "r²SCAN", "program": "our DFT code", "known_error": "On compounds of trivalent lanthanides with 4f in the core in our tests, it missed measured volumes by 1.5% and five formation enthalpies by 0.1 eV per atom on average. Its competing phases and elements may have used any of our builds. Put on one zero, their energies agreed within 0.13 meV per atom in nine of ten, but about one magnetic run in fifty ended in another state."}, "notes": ["A learned potential took the relaxation's first steps, and DFT finished it. No distortion of lower symmetry was looked for, except any that an order of spins or orbitals brings, so the crystal may be unstable against one.", "The hull is built from a list of measured and predicted phases of these elements, in the same method. Most of those were relaxed by a learned potential and then loosely by DFT, which in a few left the potential's cell as it was.", "The states at the Fermi level are averaged over about 0.1 eV.", "A label such as Ge1 counts that element's sites, in the structure's order.", "The formation energy is relative to hcp Tm (taken without spin, though weak 5d moments would lower that metal by about 25 meV per atom in r²SCAN with 4f frozen), fcc Rh and diamond Ge.", "Our list of phases has no other structure of this formula, so none was compared.", "Tm is calculated as trivalent, with its 4f electrons held in the core, so their moment and levels are left out. Its PAW file is pslibrary's, regenerated with an added f projector that was set by agreement with VASP.", "Holding 4f in the core leaves false steps in formation energy from one lanthanide to the next. The energy above the hull mostly cancels these steps. A frozen 4f shell overstates the lanthanides' contraction."], "structure": {"cell": {"a": 8.913}, "sites": [["Tm", "6c", 0.25, 0, 0.5], ["Rh", "8e", 0.25, 0.25, 0.25], ["Ge", "2a", 0, 0, 0], ["Ge", "24k", 0, 0.1462, 0.3104]], "relaxed_in": "r²SCAN", "before_relaxation": {"source": "a calculated one from the Materials Project", "space_group": "Pm-3n", "cell": {"a": 8.977}, "sites": [["Tm", "6c", 0.25, 0, 0.5], ["Rh", "8e", 0.25, 0.25, 0.25], ["Ge", "2a", 0, 0, 0], ["Ge", "24k", 0, 0.1475, 0.3105]]}}, "values": {"formation_energy_eV_per_atom": -0.509, "energy_above_hull_meV_per_atom": 77, "band_gap_eV": 0.0, "states_at_fermi_level_per_eV_per_atom": 0.27, "unenhanced_sommerfeld_coefficient_mJ_per_K2_per_mol_of_atoms": 0.65, "density_g_per_cm3": 8.74, "volume_Å3_per_atom": 17.7, "magnetic_order_without_4f_moments": "none", "dimensions_of_bonding": 3, "is_polar": false, "nearest_neighbours_Å": {"Rh–Ge": 2.47, "Ge–Ge": 2.61, "Tm–Ge": 3.09}, "neighbours": {"Tm": "12 Ge (8 at 3.09 and 4 at 3.20 Å) and 4 Rh at 3.15 Å", "Rh": "6 Ge at 2.47 Å and 3 Tm at 3.15 Å", "Ge1": "12 Ge at 3.06 Å [distorted icosahedron]", "Ge2": "2 Rh at 2.47 Å, 4 Ge (1 at 2.61, 2 at 3.02 and 1 at 3.06 Å) and 3 Tm (2 at 3.09 and 1 at 3.20 Å)"}, "lowest_mixture_of_other_formulas": [{"formula": "Ge", "share_of_atoms": 0.383}, {"formula": "TmRhGe2", "space_group": "Immm", "share_of_atoms": 0.333, "formation_energy_eV_per_atom": -0.872, "structure_is_from": "Alexandria"}, {"formula": "Tm4Rh7Ge6", "space_group": "Im-3m", "share_of_atoms": 0.283, "formation_energy_eV_per_atom": -1.041, "structure_is_by_analogy": true}], "energy_above_that_mixture_meV_per_atom": 77}, "notes_on_the_results": {"notes": ["The relaxed crystal is itself among the listed phases, one from the Materials Project, and the Materials Project or the COD lists a sample in its space group.", "No lower state came from starting with parallel spins."]}, "run_times": {"relaxation_and_ground_state": ["The learned potential PET-OMat, first guess at the structure, which DFT may not use (40 atoms): 10 s on 4 vCPUs (AMD EPYC).", "Our DFT code, r²SCAN single point, 3 runs (40 atoms, spin-polarised): from 19 s (54 k-points, light settings) to 26 s (3×3×3 k-mesh) on 16 vCPUs (Intel Xeon), summing to 70 s.", "Our DFT code, r²SCAN single point (40 atoms, 54 k-points, light settings): 26 s on 4 vCPUs (Intel Xeon).", "Our DFT code, r²SCAN relaxation, 2 runs (40 atoms): 37 s (54 k-points, 6 steps) and 46 s (128 k-points, 3 steps) on 16 vCPUs (Intel Xeon).", "Our DFT code, r²SCAN single point with band energies (40 atoms, 5×5×5 k-mesh, bands at 36 k-points): 37 s on 16 vCPUs (Intel Xeon).", "Together these used 53 vCPU-minutes."]}}